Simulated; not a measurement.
{"formula": "HgCd2Te3", "space_group": "Cmc2_1", "property": "point defect", "of": {"defect": "In on Cd's site"}, "method": {"name": "r²SCAN+rVV10 supercell at one k-point, searched from several starting structures in PBEsol, corrected for its size, and set against HSE06's band edges", "program": "VASP 6.6.1, with our DFT code for the band edges and the permittivity, and pydefect 0.10.1 for the correction"}, "notes": ["Charges from +1 to −1 were calculated, in a supercell of 48 atoms whose images lie 11.0 Å apart. There, at one mean-value k-point, away from Γ, VASP relaxed eleven defect structures with PBEsol, and then, with r²SCAN+rVV10, the best at each charge that the defect held. A relaxation stops, often at its first step in the second functional, once it is predicted to gain under 4 meV more in the first or 8 meV in the second, and that gain is counted. One that runs out of steps may have up to 50 meV left. The size correction (after Kumagai and Oba) uses a static permittivity of 12.5 to 13.5 by axis.", "Only the nearest neighbours are listed, so longer bonds may be left out.", "The remaining notes are on the crystal's structure and ground state.", "The ground state's two gaps alone don't show whether spin–orbit coupling has inverted the bands.", "Without spin–orbit coupling, a narrow gap in r²SCAN+rVV10 of a compound of Sb, Te, Hg or Tl can be too wide as well as too narrow.", "With spin–orbit coupling a gap in r²SCAN+rVV10 is usually too narrow, unless the bands are inverted, so it needn't be nearer the real one than the gap without."], "caution": "Some of these results are doubtful; see the notes after them.", "structure": {"cell": {"a": 13.802, "b": 7.971, "c": 7.563}, "sites": [["Hg", "4a", 0, 0.1668, 0], ["Cd", "8b", 0.1669, 0.3333, 0.4988], ["Te", "4a", 0, 0.167, 0.374], ["Te", "8b", 0.1669, 0.3338, 0.8723]], "relaxed_in": "r²SCAN+rVV10", "starting_structure": "a calculated one from the Open Quantum Materials Database"}, "values": {"host_band_gap_eV": 1.06, "stable_charges": [1, 0], "transition_levels": [{"charges": "+1/0", "above_valence_band_eV": 1.05, "below_conduction_band_eV": 0.01, "kind": "shallow donor"}], "formation_energy_with_fermi_level_at_valence_band_top_eV": {"+1": -0.52, "0": 0.54, "-1": 2.1}, "formation_energy_with_fermi_level_in_mid_gap_eV": 0.01, "growth_for_these_energies": {"favours_the_defect": "most", "chemical_potentials_from_elements_at_0_K_eV": {"In": -0.71, "Cd": -0.71}, "in_equilibrium_with": ["the phases into which the crystal would decompose, in its place", "elemental Hg", "solid CdTe from the Materials Project", "solid HgTe from the Materials Project", "solid Hg₅In₂Te₈ from the Materials Project"]}}, "ground_state": {"method": "r²SCAN+rVV10", "program": "our DFT code", "energy_above_hull_meV_per_atom": 8, "magnetic_order": "none"}, "notes_on_the_results": {"notes": ["Aligned by the mean electrostatic potential, HSE06's valence-band top lies 0.21 eV below r²SCAN+rVV10's, and its conduction-band bottom 0.20 eV above r²SCAN+rVV10's, whose gap is 0.65 eV with the supercell's settings. These values leave out spin–orbit coupling, which narrows the ground state's gap by 0.25 eV. Unless it is said below, a deep level stays put while those edges move, so its depth changes by that edge's shift.", "The level (+1/0) is shallow: no deeper state of its electron was found by a search that began in PBEsol, and a hydrogen-like model with a calculated band mass of 0.082 free-electron masses binds it by under 0.01 eV. No negative state was found to be stable in the gap (though the crossing (+1/−1) lies only 0.24 eV inside the conduction band).", "At a charge of +1, it has 4 Te at 2.83 Å, where Cd had 4 Te at 2.82 Å.", "At a charge of −1 it or the atoms near it can rearrange, but the best such structure that was found misses being stable by 0.50 eV where it comes nearest: it has 6 Te at 3.01 to 3.65 Å, 1 Cd at 3.30 Å and 1 Hg at 3.35 Å, where Cd had 4 Te at 2.82 Å (of which 1 Te is now 4.74 Å away), and lies 2.4 Å off the site.", "These energies put the crystal 8 meV per atom above its competing phases of other formulas, which is within the functional's error, so it is taken as level with them, which narrows the chemical potentials' range or fixes them.", "With the Fermi level less than 0.52 eV above the valence-band top its energy is below zero, so it would form until it had pushed the Fermi level back.", "Another form of this crystal is 4 meV per atom lower, so this one may be unstable to a distortion that this supercell can't hold."], "on_the_method": {"known_error": "Twenty donors' levels were 0.15 eV from measured ones on average, but the seven deeper than 0.1 eV were 0.4 off and the worst 1.4; formation energies were 0.5 eV off for Schottky and Frenkel pairs, nearly all in halides, and a like calculation of neutral oxygen vacancies was 0.8 eV off."}}, "run_times": {"this_property": ["Our DFT code, r²SCAN single point, 2 runs (12 atoms): 16 s (3×3×3 k-mesh) and 32 s (90 k-points) on 4 vCPUs (AMD EPYC).", "Our DFT code, r²SCAN single point with band energies (12 atoms, 60 k-points, bands at 70 k-points): 29 s on 16 vCPUs (AMD EPYC).", "Our DFT code, r²SCAN single point with band energies (12 atoms, 60 k-points, bands at 4 k-points): 26 s on 4 vCPUs (AMD EPYC).", "Our DFT code, HSE06 single point (12 atoms, 36 k-points): 2.9 min on 16 vCPUs (AMD EPYC).", "Our DFT code, r²SCAN single point with band energies (12 atoms, 60 k-points, bands at 4 k-points): 28 s on 4 vCPUs (AMD EPYC).", "Our DFT code, r²SCAN DFPT Γ-point phonons, permittivity and Born charges with their ground state (12 atoms, 90 k-points, further k-points of its own for the field's response): 3.2 min on 16 vCPUs (AMD EPYC).", "pydefect, finite-size charge corrections, 15 runs: 2 to 3 s each on 4 vCPUs, summing to 33 s.", "Its runs, timed or not, include those on the perfect crystal, and any on an element, but not those behind its hull of competing phases."]}}